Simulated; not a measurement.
{"formula": "Sr5In3", "space_group": "I4/mcm", "property": "magnetic ground state among collinear orders", "method": {"name": "r²SCAN", "program": "dft", "known_error": "On metals with no moment on V to Ni or in an f shell in our tests, it told rightly whether a magnet has a net moment or is an antiferromagnet in 4 of 7, gave moments to 7 of 18 that have no magnetic order, and made weak magnets' moments several times too large. Its competing phases and elements may have used one too. Put on one zero, their energies agreed within 0.13 meV per atom in nine of ten, but about one magnetic run in fifty ended in another state."}, "notes": ["The moments are spins alone, and a site's is that within a sphere whose radius is about 0.4 of its atom's shortest bond.", "A label such as In1 counts that element's sites, in the structure's order.", "The polarisation is averaged over about 0.1 eV."], "caution": "Some of these results are doubtful; see the notes after them.", "values": {"magnetic_order": "ferromagnetic", "kind_of_order_is_decided_in_this_method": true, "net_moment_μB_per_formula_unit": 0.31, "magnetisation_T": 0.011, "site_moments_μB": {"In1": -0.15}, "spin_polarisation_at_fermi_level_percent": 24, "list_of_orders": [{"order": "parallel spins", "energy_meV_per_magnetic_atom": 0}, {"order": "no moments", "energy_meV_per_magnetic_atom": 15.6}]}, "structure": {"cell": {"a": 8.778, "c": 16.511}, "sites": [["Sr", "4c", 0, 0, 0], ["Sr", "16l", 0.1772, 0.6772, 0.1446], ["In", "4a", 0, 0, 0.25], ["In", "8h", 0.3865, 0.8865, 0]], "relaxed_in": "r²SCAN", "starting_structure": "a measured one from the Crystallography Open Database"}, "ground_state": {"method": "r²SCAN", "program": "dft", "energy_above_hull_meV_per_atom": 9}, "notes_on_the_results": {"notes": ["By their coarse meshes of k-points, the list's energies can be several meV off.", "DFT often gives a metal weak moments that the real one lacks, so this one's may not be real.", "This is the lowest state found from eight collinear starts. The list's distances and energies, per magnetic atom, are from rougher runs with fewer k-points, on the structure relaxed from parallel spins. With the two compared states relaxed and with the full k-points, the best other state lies 14.3 meV per magnetic atom higher. The atoms that count as magnetic here are 1/3 of the In."]}}